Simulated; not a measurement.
{"formula": "SrPdSn2", "space_group": "Cmcm", "property": "relaxed structure and formation energy", "method": {"name": "r²SCAN", "program": "dft", "known_error": "On alloys and other crystals with few anions or none in our tests, it missed measured formation enthalpies by 0.05 eV per atom and volumes by 1.5% on average. Its competing phases and elements may have used any of our builds. Put on one zero, their energies agreed within 0.13 meV per atom in nine of ten, but about one magnetic run in fifty ended in another state."}, "notes": ["A learned potential took the relaxation's first steps, and DFT finished it. No distortion of lower symmetry was looked for, except any that an order of spins or orbitals brings, so the crystal may be unstable against one.", "The values with spin–orbit coupling rest on a further run, with no atom moved. All the others leave it out.", "The hull is built from a list of measured and predicted phases of these elements, in the same method. Most of those were relaxed by a learned potential and then loosely by DFT, which in a few left the potential's cell as it was.", "In our tests the cohesive energies of 22 transition metals missed by 0.4 eV per atom on average, and a compound carries its elements' errors in proportion.", "The states at the Fermi level are averaged over about 0.1 eV.", "A label such as Sn1 counts that element's sites, in the structure's order.", "The formation energy is relative to fcc Sr (ferromagnetic in r²SCAN, unlike the real metal; the moments lower that metal by about 8 meV per Sr atom), fcc Pd (ferromagnetic in r²SCAN, unlike the real metal; the moments lower that metal by about 10 meV per Pd atom) and grey Sn.", "r²SCAN puts grey tin, the reference for Sn, about 0.1 eV per atom too far below white tin, the metal (against the real difference in Mehl et al., arXiv:2010.07168). So a metal's formation energy can be about 0.1 eV too high for each Sn atom, as our fit to measured intermetallics also finds, with a wide scatter. That changes its energy above the hull only where elemental Sn is a competing phase."], "caution": "Some of these results are doubtful; see the notes after them.", "values": {"formation_energy_eV_per_atom": -0.716, "energy_above_hull_meV_per_atom": 0, "cohesive_energy_eV_per_atom": 3.82, "band_gap_eV": 0.0, "states_at_fermi_level_per_eV_per_atom": 0.39, "unenhanced_sommerfeld_coefficient_mJ_per_K2_per_mol_of_atoms": 0.92, "density_g_per_cm3": 6.81, "volume_Å3_per_atom": 26.29, "magnetic_order": "none", "formation_energy_with_spin_orbit_eV_per_atom": -0.715, "band_gap_with_spin_orbit_eV": 0.0, "states_at_fermi_level_with_spin_orbit_per_eV_per_atom": 0.39, "dimensions_of_bonding": 3, "is_polar": false, "nearest_neighbours_Å": {"Pd–Sn": 2.64, "Sr–Sn": 3.52}, "neighbours": {"Sr": "10 Sn at 3.52 to 3.80 Å and 4 Pd at 3.53 Å", "Pd": "5 Sn (1 at 2.64, 2 at 2.71 and 2 at 2.74 Å) and 4 Sr at 3.53 Å", "Sn1": "1 Pd at 2.64 Å, 2 Sn at 2.84 Å and 6 Sr (4 at 3.52 and 2 at 3.80 Å)", "Sn2": "4 Pd (2 at 2.71 and 2 at 2.74 Å), 4 Sn at 3.27 Å and 4 Sr (2 at 3.59 and 2 at 3.63 Å) [distorted cuboctahedron]"}, "lowest_mixture_of_other_formulas": [{"formula": "Sr2Pd3Sn5", "space_group": "Ibam", "share_of_atoms": 0.833, "formation_energy_eV_per_atom": -0.682, "structure_is_from": "OQMD"}, {"formula": "SrSn", "space_group": "Cmcm", "share_of_atoms": 0.167, "formation_energy_eV_per_atom": -0.795, "structure_is_from": "the Materials Project"}], "energy_above_that_mixture_meV_per_atom": -15}, "structure": {"cell": {"a": 4.663, "b": 19.724, "c": 4.574}, "sites": [["Sr", "4c", 0, 0.1093, 0.25], ["Pd", "4c", 0, 0.3232, 0.25], ["Sn", "4c", 0, 0.4572, 0.25], ["Sn", "4c", 0, 0.7501, 0.25]], "relaxed_in": "r²SCAN", "before_relaxation": {"source": "a calculated one from the Alexandria database", "space_group": "Cmcm", "cell": {"a": 4.649, "b": 20.001, "c": 4.616}, "sites": [["Sr", "4c", 0, 0.1101, 0.25], ["Pd", "4c", 0, 0.3245, 0.25], ["Sn", "4c", 0, 0.4576, 0.25], ["Sn", "4c", 0, 0.7491, 0.25]]}}, "notes_on_the_results": {"notes": ["Learned potentials relaxed some other structures of this formula and put them higher, and DFT didn't calculate them, so one may still be lower.", "The relaxed crystal is itself among the listed phases, one built by analogy with a form of SrNiSn₂.", "No lower state came from starting with parallel or opposed spins."]}, "run_times": {"relaxation_and_ground_state": ["The learned potential PET-MAD, first guess at the structure, which DFT may not use (8 atoms): 13 s on 4 vCPUs (AMD EPYC).", "r²SCAN single point, 8 runs (8 atoms): from 9 s (168 k-points, light settings) to 23 s (168 k-points, spin-polarised, light settings) on 4 vCPUs (AMD EPYC), summing to 1.9 min.", "r²SCAN single point, 4 runs (16 atoms, spin-polarised, light settings): from 10 s (84 k-points) to 18 s (98 k-points) on 16 vCPUs (AMD EPYC), summing to 51 s.", "r²SCAN relaxation, 2 runs (8 atoms, 5 steps): 11 s (432 k-points) and 13 s (216 k-points) on 16 vCPUs.", "r²SCAN single point with band energies (8 atoms, 200 k-points, bands at 200 k-points): 6 s on 16 vCPUs (AMD EPYC).", "r²SCAN single point with density of states (8 atoms, 100 k-points, 800-point k-mesh for the density of states): 12 s on 16 vCPUs (AMD EPYC).", "r²SCAN+SOC single point with density of states (8 atoms, 100 k-points, 800-point k-mesh for the density of states): 19 s on 16 vCPUs (AMD EPYC).", "Together these used 38 vCPU-minutes."]}}